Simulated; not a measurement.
{"formula": "CaAu2Al2", "space_group": "P4/nmm", "property": "optical response and colour of a metal", "method": {"name": "r²SCAN", "program": "dft", "known_error": "In our tests on 21 metals, its reflectance near 633 nm missed the measured one by 4 percentage points in the median, but by 19 to 28 in copper, TiN and AuAl₂, and in an earlier test by 38 in VN."}, "notes": ["The spectrum is that of independent particles, without local fields or spin–orbit coupling. The free electrons' damping isn't calculated, but taken as 0.1 eV. The transitions between bands are smeared by 0.1 eV, and their lifetimes, which would smooth peaks and dips, are left out.", "A reflectance is a flat surface's at normal incidence, and the colour is that of its mirror reflection in daylight. They and ε are means over polarisations. The film is free-standing and has that mean ε, and the sunlight is AM1.5G. The sphere is far smaller than the wavelength, and a value for a range is a mean over photon energy.", "r²SCAN puts the filled d bands of Au too high, so any transitions from them begin too low, in a true metal by some tenths of an eV.", "The lowest plasmon is taken as the first energy at which ε₁ rises through zero with an ε₂ under 2, or under 5 if that zero is sharp. The strongest peak of energy loss can lie far higher. Over 8 eV ε₁ often grazes zero, so the plasmon can be many eV wide, and another zero could have counted. Its energy hasn't been tested against measurement."], "values": {"unscreened_plasma_energy_of_free_electrons_eV": 5.28, "least_unscreened_plasma_energy_over_polarisations_eV": 3.1, "polarisation_of_plasmon_and_onset": "across c", "lowest_plasmon_eV": 8.54, "interband_onset_eV": null, "reflectance_percent": {"450 nm": 66, "550 nm": 66, "633 nm": 70, "650 nm": 71}, "permittivity_at_633_nm": {"ε1": -13, "ε2": 13}, "interband_ε2": {"0.5 eV": 101, "0.75 eV": 77, "1 eV": 40, "1.25 eV": 23, "1.5 eV": 20, "2 eV": 12, "3 eV": 5.6, "5 eV": 5.3}, "plasmonic_quality_−ε1/ε2_at_633_nm": 0.99, "colour_CIELAB": {"L*": 85, "a*": 1, "b*": 1, "C*": 2}, "sunlight_absorbed_by_an_opaque_piece_percent": 27, "daylight_through_a_10_nm_film_percent": 31, "width_of_hyperbolic_range_eV": 0.0, "absorption_of_a_small_sphere_in_water_um2_per_um3": {"400 to 700 nm": 25, "700 to 1350 nm": 3.8}, "mean_interband_ε2_from_800_to_2500_nm": 48}, "structure": {"origin_choice": 2, "cell": {"a": 4.368, "c": 10.548}, "sites": [["Ca", "2c", 0.25, 0.25, 0.2493], ["Au", "2a", 0.75, 0.25, 0], ["Au", "2c", 0.25, 0.25, 0.6334], ["Al", "2b", 0.75, 0.25, 0.5], ["Al", "2c", 0.25, 0.25, 0.8712]], "relaxed_in": "r²SCAN", "starting_structure": "a calculated one from the Alexandria database"}, "ground_state": {"method": "r²SCAN", "program": "dft", "energy_above_hull_meV_per_atom": 0, "magnetic_order": "none"}, "notes_on_the_results": {"notes": ["The free electrons' plasma energy is 5.28 eV (6.1 across c and 3.1 along c). The plasmon is given for light polarised across c, where the crystal conducts best. With the transitions between bands, the lowest plasmon lies at 8.54 eV, where that polarisation's ε₁ rises through zero and ε₂, with the free electrons' part, is 1.8.", "For light polarised across c, the ε₂ of the transitions between bands is already over 1 at 0.3 eV, the lowest energy that is looked at, so no onset is given. A clear window, in which it stays under 1 just above the plasmon, is looked for only where the plasmon lies under 5 eV.", "At 633 nm, depending on the polarisation, it reflects 67% across c and 76% along c, a contrast of 9 points.", "The absorption of a small sphere of it in water has no strong, clear peak between 0.5 and 5 eV, but rises to 80 μm² per μm³ by 5 eV. The sphere's plasmon needs ε₁ near −3.5 and a small ε₂.", "From 3.32 eV to 3.67 eV, ε₁ is negative for one polarisation and positive for another, and that is the widest of several such stretches. But to count as hyperbolic it has to be larger in size than ε₂ in both, and no such range is 0.05 eV wide. Within that stretch it comes nearest at 3.52 eV, where ε is −2.9 + 5.2i across c and 0.49 + 6.1i along c."]}, "run_times": {"this_property": ["r²SCAN single point with independent-particle optics (10 atoms, 294 k-points, 68 empty bands, k·p interpolation between the k-points): 18 min on 4 vCPUs (AMD EPYC)."]}}